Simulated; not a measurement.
{"formula": "LaSb2", "space_group": "P2_1/c", "property": "electric field gradients and quadrupole couplings", "method": {"name": "r²SCAN+rVV10", "program": "our DFT code", "known_error": "These runs use's own PAW data, which differ from the ground state's."}, "notes": ["The gradients are for atoms at rest. Vzz is the tensor's principal value of largest size. A coupling is the size of eQVzz/h, for the isotope's tabulated quadrupole moment Q (Stone, IAEA, INDC(NDS)-0833, 2021). A site's number counts its element's sites in the structure's order.", "Spin–orbit coupling is left out, which can move the gradients at and beside Sb. In our tests it moved some heavy elements' by next to nothing, and Bi's in Bi₂Se₃ by over half."], "caution": "Some of these results are doubtful; see the notes after them.", "values": {"sites": {"La": {"Vzz_1e21_V_per_m2": -5.33, "asymmetry": 0.78, "isotope": "139La", "quadrupole_coupling_size_MHz": 26.5, "highest_NQR_line_MHz": 5.31}, "Sb1": {"Vzz_1e21_V_per_m2": -40.6, "asymmetry": 0.39, "Vzz_axis": "at 89° to its shortest bond (to Sb)", "isotope": "121Sb", "quadrupole_coupling_size_MHz": 533, "highest_NQR_line_MHz": 155}, "Sb2": {"Vzz_1e21_V_per_m2": 39.4, "asymmetry": 0.16, "Vzz_axis": "towards a neighbouring Sb", "isotope": "121Sb", "quadrupole_coupling_size_MHz": 518, "highest_NQR_line_MHz": 155}}}, "structure": {"cell": {"a": 4.485, "b": 7.514, "c": 11.512, "beta": 107.67}, "sites": [["La", "4e", 0.0939, 0.1897, 0.3617], ["Sb", "4e", 0.2478, 0.6244, 0.4471], ["Sb", "4e", 0.4575, 0.1332, 0.6773]], "relaxed_in": "r²SCAN+rVV10", "starting_structure": "a guess, made by putting other elements into another crystal's structure, and relaxing or resizing it with learned potentials"}, "ground_state": {"method": "r²SCAN+rVV10", "program": "our DFT code", "energy_above_hull_meV_per_atom": 0, "magnetic_order": "none"}, "repeats": [{"of": "a calculation of field gradients", "report": ["Electric field gradients at Sb, by VASP in r²SCAN+rVV10, for the crystal at rest. Vzz is the tensor's principal value of largest size, in 10²¹ V/m², and η its asymmetry. C_Q is the size of eQVzz/h, for ¹²¹Sb, which has spin 5/2 and Q = −543 mb. Every atom is held where it was in our DFT code's calculation of the field gradients.", "Sb1: Vzz = −38.4 at 89° to its shortest bond (to Sb) and η = 0.40, so ¹²¹Sb has C_Q = 504 MHz and its highest NQR line at 147 MHz.", "Sb2: Vzz = +37.3 towards a neighbouring Sb and η = 0.15, so ¹²¹Sb has C_Q = 489 MHz and its highest NQR line at 146 MHz.", "Of these sites Sb1 counts, since its gradient is the largest.", "Vzz at other sites: La −4.94.", "Spin–orbit coupling is left out, which can move the gradients at and beside Sb.", "In our tests in r²SCAN, gradients of over 10²¹ V/m² differed between the two codes by 2.5% in the median, and by 14% or more at one site in ten.", "The number of sites follows from the structure, which the repeat holds, so it isn't checked.", "This repeat ran on only one k-mesh, which is coarse for a crystal with no gap, so its gradients may be poorly converged."]}], "notes_on_the_results": {"notes": ["By Löwdin's projections in our DFT code, Sb1's p orbital along the axis of Vzz holds 1.39 electrons, and the two across it 0.99 each on average; Sb2's p orbital along the axis of Vzz holds 0.95 electrons, and the two across it 1.33 each on average. These counts move charge from anions to cations, so they compare only between sites with like neighbours, and to about 0.03 electron. In our tests such counts followed large changes of a gradient, but not always those of about 10%.", "At La, a coarser mesh of k-points may change the gradient by up to a quarter, or by 0.04 × 10²¹ V/m² where it is small.", "The remaining notes are on the crystal's structure and ground state.", "The ground state's bands, in r²SCAN+rVV10, touch or overlap only slightly, and that functional can close a real gap."]}, "run_times": {"this_property": ["Our DFT code, r²SCAN+rVV10 single point with electric field gradients (12 atoms, 504 k-points): 3.8 min on 4 vCPUs (Intel Xeon).", "Our DFT code, r²SCAN+rVV10 single point with electric field gradients on a coarser k-mesh as a check (12 atoms, 240 k-points): 62 s on 4 vCPUs (Intel Xeon).", "Our DFT code, r²SCAN+rVV10 single point (12 atoms, 112 k-points): 15 s on 16 vCPUs (AMD EPYC).", "Together these used 23 vCPU-minutes."]}}